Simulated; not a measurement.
{"formula": "TlNiPu2S4", "space_group": "Cmcm", "property": "band gap", "method": {"name": "HSE06, without phonons or spin–orbit coupling", "program": "dft", "known_error": "We have no test on such magnets, and in our tests on four magnetic dioxides of actinides HSE06 missed the measured gap by 0.3 eV on average."}, "notes": ["Whether the gap is direct is judged in the zone of the magnetic cell, which is twice as large as the crystal's primitive cell and folds its bands.", "Spin–orbit coupling, which is left out, may narrow or close this gap.", "In our tests on 202 insulators with thallium, it took 0.15 eV off the gap in the median, and up to 1.0.", "HSE06 can open a false gap in a magnetic chalcogenide, pnictide or intermetallic compound of V, Cr, Fe, Co or Ni that is really a metal, or make a real gap far too wide: in one of our tests three times the measured one.", "HSE06 with spin–orbit coupling isn't set up here for magnets.", "The remaining notes are on the crystal's structure and ground state.", "A partly filled 5f shell has several states in r²SCAN, and a calculation can end in one that is up to 0.1 eV per atom above the lowest, with another gap and another ranking of the magnetic orders. In our tests, r²SCAN's volumes for metals with moments on plutonium ran from 6% too small to 10% too large.", "The ground state's moments on plutonium are the spins alone, without the orbital moments that spin–orbit coupling brings. The real moments on plutonium, and their order, may be quite different, and in many such metals they vanish.", "DFT can miss strong correlation in the 5f bands of plutonium, so the real states at the Fermi level may be quite different.", "Without a U, r²SCAN can turn an insulating sulfide or selenide with moments into a metal, as r²SCAN did GaV₄S₈ in our tests, though most such metals had no gap in HSE06 either.", "r²SCAN can give a metal moments that are too large, or that the real one lacks, and can choose the wrong order."], "caution": "The crystal's structure or ground state is in some doubt; see the notes after the results.", "values": {"band_gap_eV": 0.81, "gap_type": "direct", "least_direct_gap_eV": 0.81, "band_gap_with_spin_orbit_eV": null}, "structure": {"cell": {"a": 3.982, "b": 13.968, "c": 13.562}, "sites": [["Tl", "4c", 0, 0.1048, 0.25], ["Ni", "4c", 0, 0.8395, 0.25], ["Pu", "8f", 0, 0.3662, 0.0582], ["S", "4a", 0, 0, 0], ["S", "4c", 0, 0.4206, 0.25], ["S", "8f", 0, 0.2583, 0.6158]], "relaxed_in": "r²SCAN", "starting_structure": "a calculated one from the Alexandria database"}, "ground_state": {"method": "r²SCAN", "program": "dft", "energy_above_hull_meV_per_atom": 23, "band_gap_eV": 0.0, "band_gap_with_spin_orbit_eV": 0.0, "magnetic_order": "antiferromagnetic"}, "notes_on_the_results": {"notes": ["The structure was relaxed as a metal's, since r²SCAN leaves it no gap.", "The remaining notes are on the crystal's structure and ground state.", "Spin–orbit coupling takes the ground state's density of states at the Fermi level from 0.34 to 0.53 per eV per atom. So large a change may come from a sharp peak, and is then unreliable."]}, "run_times": {"this_property": ["HSE06 single point with band energies, 3 runs (32 atoms, 12 k-points, spin-polarised): from 32 min to 42 min (both of those: bands at 8 k-points) on 32 vCPUs (Intel Xeon), summing to 1.9 h.", "PBEsol+U single point, 2 runs (32 atoms, 4 k-points, spin-polarised): 19 to 43 s each on 4 vCPUs (AMD EPYC).", "PBEsol+U search for the lowest filling of the orbitals (32 atoms, 4 k-points, spin-polarised, light settings): 3.5 min on 4 vCPUs (AMD EPYC).", "Together these used 61 vCPU-hours."]}}